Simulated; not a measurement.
{"formula": "Ti6FeSb2", "space_group": "P-62m", "property": "plasma frequency and Fermi velocity", "method": {"name": "r²SCAN", "program": "The DFT code and BoltzTraP2 26.3.1", "known_error": "In our tests on 28 metals, its plasma frequencies missed the measured ones by 13% in the median and were mostly too high, most of all in the magnets Fe and FeSn, at 1.7 and 2.6 times the measured."}, "notes": ["BoltzTraP2 interpolated the bands from 120 irreducible k-points. The sums over the Fermi surface are at 300 K, without spin–orbit coupling. The plasma frequency is Drude's, unscreened. All electrons are taken to have one mean free path λ, which isn't calculated. Correlations that make electrons heavier are left out.", "These are the figures of the magnetic order that is given, and can change much with that order.", "The remaining notes are on the crystal's structure and ground state.", "r²SCAN puts the magnetic metals Cr, Fe and Co too low in energy beside many of their compounds, so one that has been made can seem unstable, most of all where that element is among its competing phases.", "r²SCAN can give a metal moments that are too large, or that the real one lacks, and can choose the wrong order."], "structure": {"cell": {"a": 7.314, "c": 3.382}, "sites": [["Ti", "3f", 0.3888, 0, 0], ["Ti", "3g", 0.7598, 0, 0.5], ["Fe", "1a", 0, 0, 0], ["Sb", "2d", "1/3", "2/3", 0.5]], "relaxed_in": "r²SCAN", "starting_structure": "a calculated one from the Alexandria database"}, "values": {"plasma_frequency_eV": 2.69, "rms_fermi_velocity_1e5_m_per_s": 2.42, "resistivity_times_mean_free_path_1e-16_ohm_m2": 17.0, "lowest_plasma_frequency_eV": 1.56, "highest_plasma_frequency_eV": 4.11, "resistivity_times_mean_free_path_along_best_axis_1e-16_ohm_m2": 7.54, "resistivity_times_mean_free_path_along_worst_axis_1e-16_ohm_m2": 45.7, "spin_polarisation_of_current_percent": 18}, "ground_state": {"method": "r²SCAN", "program": "dft", "energy_above_hull_meV_per_atom": 42, "magnetic_order": "ferromagnetic"}, "notes_on_the_results": {"notes": ["The plasma frequency is 1.56 eV in the ab plane and 4.11 along c, with a root mean square of 2.69.", "The resistivity times λ is 45.7 × 10⁻¹⁶ Ω m² in the ab plane and 7.54 along c, with a harmonic mean of 17.0.", "The mean plasma frequency is 2.07 eV for the majority spin and 1.73 eV for the minority spin, which add in squares. In these sums the two spins have 0.38 and 0.45 states per eV and atom, with root-mean-square velocities of 2.74 and 2.11 × 10⁵ m/s. With one relaxation time, the current's spin polarisation is 18%, in favour of the majority spin."]}, "run_times": {"this_property": ["r²SCAN single point with band energies, 3 runs (9 atoms, 720 k-points, spin-polarised): from 27 s (bands at 120 k-points) to 38 s (bands at 320 k-points) on 16 vCPUs (AMD EPYC), summing to 95 s.", "BoltzTraP2, band interpolation and Boltzmann transport, 2 runs (9 atoms): 7 s (20 bands, 64 irreducible k-points) and 7 s (19 bands, 120 irreducible k-points) on 4 vCPUs (AMD EPYC).", "Together these used 26 vCPU-minutes."]}}